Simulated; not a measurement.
{"formula": "LuTiO3", "space_group": "Pnma", "property": "electric field gradients and quadrupole couplings", "method": {"name": "r²SCAN+U (U = 1.4 eV on Ti)", "program": "dft", "known_error": "In our tests on 74 crystals, none a known magnet or with a U, 83 quadrupole couplings lay typically 10% from the measured ones, but small ones can be far off, and in four salts with nearly degenerate d orbitals Fe's Mössbauer splittings were mostly 1.6 to 3 times too large."}, "notes": ["The gradients are for atoms at rest. Vzz is the tensor's principal value of largest size. A coupling is the size of eQVzz/h, for the isotope's tabulated quadrupole moment Q (Stone, IAEA, INDC(NDS)-0833, 2021). A site's number counts its element's sites in the structure's order.", "Spin–orbit coupling is left out, which can move the gradients at and beside Lu. In our tests it moved some heavy elements' by next to nothing, and Bi's in Bi₂Se₃ by over half.", "The gradients are those of the magnetic state, whose order, uneven filling of the orbitals or slight distortion can give a site a gradient or an asymmetry that the structure's symmetry forbids. Where it makes a site's atoms differ, the largest is given. An NQR line leaves out the hyperfine field of that order, which would split it.", "The remaining notes are on the crystal's structure and ground state.", "r²SCAN+U can choose the wrong magnetic order, or give one to a crystal that really has none.", "A U can give moments to a compound with one d electron that really has none, as it does the metal SrVO₃, and VO₂, whose ions really pair."], "caution": "The crystal's structure or ground state is in some doubt; see the notes after the results.", "values": {"sites": {"Lu": {"Vzz_1e21_V_per_m2": -19.3, "asymmetry": 0.7, "isotope": "175Lu", "quadrupole_coupling_size_MHz": 1626, "highest_NQR_line_MHz": 330}, "Ti": {"Vzz_1e21_V_per_m2": 7.12, "asymmetry": 0.62, "Vzz_axis": "at 49° to its shortest bond (to O)", "isotope": "49Ti", "quadrupole_coupling_size_MHz": 42.5, "highest_NQR_line_MHz": 8.75}, "O1": {"Vzz_1e21_V_per_m2": -1.97, "asymmetry": 0.16, "isotope": "17O", "quadrupole_coupling_size_MHz": 1.22, "highest_NQR_line_MHz": 0.363}, "O2": {"Vzz_1e21_V_per_m2": -1.99, "asymmetry": 0.23, "isotope": "17O", "quadrupole_coupling_size_MHz": 1.23, "highest_NQR_line_MHz": 0.366}}}, "structure": {"cell": {"a": 5.66, "b": 7.578, "c": 5.261}, "sites": [["Lu", "4c", 0.0759, 0.25, 0.4753], ["Ti", "4a", 0, 0, 0], ["O", "4c", 0.4475, 0.25, 0.6358], ["O", "8d", 0.1865, 0.5633, 0.6878]], "relaxed_in": "r²SCAN+U (U = 1.4 eV on Ti)", "starting_structure": "a calculated one from the Open Quantum Materials Database"}, "ground_state": {"method": "r²SCAN+U", "program": "dft", "energy_above_hull_meV_per_atom": 0, "magnetic_order": "ferromagnetic"}, "notes_on_the_results": {"notes": ["The remaining notes are on the crystal's structure and ground state.", "The electrons with a U may settle in several states, and this is the lowest that a search found in this cell."]}, "run_times": {"this_property": ["r²SCAN+U single point with electric field gradients (20 atoms, 200 k-points, spin-polarised): 29 s on 16 vCPUs (AMD EPYC)."]}}